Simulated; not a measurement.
{"formula": "Ca4PrO(BO3)3", "space_group": "Cm", "property": "relaxed structure and ground state", "method": {"name": "PBE+D3", "program": "our DFT code", "in_general": "The crystal is relaxed with density functional theory in our DFT code, a plane-wave PAW code, using PBE+D3, with spin. That is PBE, a GGA functional, with the D3(BJ) correction for dispersion forces. DFT starts from a learned potential's guess (PET-MAD or PET-OMat) where that lies near the starting structure, and from the starting structure too where the guess goes far. A few collinear magnetic orders are tried wherever a moment survives, and the relaxation keeps the starting symmetry unless such an order lowers it. All this is at 0 K, for perfectly ordered crystals, without zero-point energy, spin–orbit coupling or a Hubbard U.", "caveats": ["Holding 4f in the core can leave false steps in formation energy against La and Lu, which keep it in the valence. We haven't measured them in PBE+D3. A frozen 4f shell overstates the lanthanides' contraction. In our r²SCAN tests against measured cells, insulators' volumes were typically 2% too large with Pr or Nd and 1 to 2% too small with Dy to Tm, against 0.5% too large with Y, La or Lu.", "Pr's filled 4f level can really lie above the anions' bands, and narrow the gap greatly. Pr₂O₃'s measured optical gap is 3.9 eV (quoted by Boust et al., arXiv:2110.00400), while in our test HSE06 gave 5.3 with that shell frozen.", "Our PAW files hold the 4f electrons of Pr in the core, as those of a trivalent ion, so its 4f moments and levels are left out unless a method treats that shell by name."]}, "notes": ["Pr is calculated as trivalent, with its 4f electrons held in the core, so their moment and levels are left out. Its PAW file is pslibrary's, regenerated by Quantum ESPRESSO 7.5's atomic code with an added f projector that was set by agreement with VASP."], "values": {"volume_Å3_per_atom": 12.84, "density_g_per_cm3": 3.55, "formation_energy_eV_per_atom": -3.03, "band_gap_eV": 4.48, "least_direct_gap_eV": 4.48, "magnetic_order_without_4f_moments": "none"}, "structure": {"cell": {"a": 8.141, "b": 16.025, "c": 3.614, "beta": 101.32}, "sites": [["Ca", "4b", 0, 0.1137, 0], ["Ca", "4b", 0.1272, 0.3183, 0.3353], ["Pr", "2a", 0.3549, 0, 0.6658], ["B", "2a", 0.7396, 0, 0.3753], ["B", "4b", 0.312, 0.1954, 0.7571], ["O", "2a", 0.1741, 0, 0.0842], ["O", "2a", 0.5663, 0, 0.2752], ["O", "4b", 0.1576, 0.8304, 0.5575], ["O", "4b", 0.3249, 0.4249, 0.425], ["O", "4b", 0.324, 0.2703, 0.9488], ["O", "4b", 0.4538, 0.1464, 0.76]], "relaxed_in": "PBE+D3", "starting_structure": "a measured one from the Crystallography Open Database", "before_relaxation": {"space_group": "Cm", "cell": {"a": 8.177, "b": 16.157, "c": 3.629, "beta": 101.4}, "sites": [["Ca", "4b", 0, 0.1137, 0], ["Ca", "4b", 0.1243, 0.3187, 0.3302], ["Pr", "2a", 0.3552, 0, 0.6677], ["B", "2a", 0.7386, 0, 0.3763], ["B", "4b", 0.3105, 0.1943, 0.755], ["O", "2a", 0.1802, 0, 0.0821], ["O", "2a", 0.5646, 0, 0.2779], ["O", "4b", 0.1572, 0.8301, 0.5591], ["O", "4b", 0.3236, 0.4261, 0.4243], ["O", "4b", 0.3249, 0.2696, 0.948], ["O", "4b", 0.4513, 0.1459, 0.7547]]}}, "measured": ["Measured at an unlisted temperature: a = 8.177 Å, b = 16.157 Å, c = 3.629 Å and β = 101.40° (Yu et al., CrystEngComm, 2013; COD 7209847). The relaxed volume is 1.6% smaller. In the measured cell, the relaxed fractional coordinates put every atom within 0.06 Å of its measured place."], "notes_on_the_results": {"notes": ["Relaxed Ca₄PrO(BO₃)₃: space group Cm, 18 atoms in the primitive cell, 12.84 Å³ per atom, 3.55 g/cm³", "Neighbours: Ca1 has 6 O at 2.29 to 2.41 Å [CaO₆ octahedron, angles 80 to 100°]. Ca2 has 8 O (6 at 2.33 to 2.58 and 2 at 2.95 Å). Pr has 6 O at 2.31 to 2.51 Å [PrO₆ octahedron, angles 74 to 105°; 2 more O at 3.14 Å]. B1 and B2 have 3 O at 1.38 to 1.39 Å. O1 has 2 Ca at 2.29 Å and 2 Pr at 2.31 and 2.32 Å. O2 has 1 B at 1.39 Å and 2 Pr at 2.43 and 2.51 Å. O3 and O4 have 1 B at 1.38 Å and 3 Ca at 2.33 to 2.51 Å. O5 has 1 B at 1.38 Å and 4 Ca (3 at 2.33 to 2.58 and 1 at 2.95 Å). O6 has 1 B at 1.39 Å, 2 Ca at 2.34 and 2.35 Å and 1 Pr at 2.48 Å. The shortest Ca–B distance is 2.75 Å, Ca–Ca 3.58 Å, Pr–Pr 3.61 Å and Ca–Pr 3.81 Å.", "Formation energy: −3.030 eV per atom, from fcc Ca (space group Fm-3m), double hcp Pr (space group P6_3/mmc), α-rhombohedral B (space group R-3m) and O₂ molecules.", "Holding 4f in the core can leave false steps in formation energy against La and Lu, which keep it in the valence. We haven't measured them in PBE+D3. A frozen 4f shell overstates the lanthanides' contraction. In our r²SCAN tests against measured cells, insulators' volumes were typically 2% too large with Pr or Nd and 1 to 2% too small with Dy to Tm, against 0.5% too large with Y, La or Lu. Pr's filled 4f level can really lie above the anions' bands, and narrow the gap greatly. Pr₂O₃'s measured optical gap is 3.9 eV (quoted by Boust et al., arXiv:2110.00400), while in our test HSE06 gave 5.3 with that shell frozen.", "Magnetism: no moments survive from a start with parallel spins. Pr's 4f moment is left out, since its 4f electrons are held in the core.", "Band gap (PBE+D3): 4.48 eV, direct, at Γ."]}, "run_times": {"this_calculation": ["The learned potential PET-OMat, first guess at the structure, which DFT may not use (18 atoms): 13 s on 4 vCPUs (AMD EPYC).", "Our DFT code, PBE+D3 single point, 2 runs (18 atoms): 22 s (192 k-points) and 23 s (48 k-points, spin-polarised) on 4 vCPUs (AMD EPYC).", "Our DFT code, PBE+D3 relaxation (18 atoms, 48 k-points, 8 steps): 1.9 min on 4 vCPUs (Intel Xeon).", "Our DFT code, PBE+D3 single point with band energies (18 atoms, 48 k-points, bands at 94 k-points): 12 s on 16 vCPUs (AMD EPYC).", "Our DFT code, PBE+D3 single point with band energies (18 atoms, 48 k-points, bands at 20 k-points): 12 s on 4 vCPUs (AMD EPYC).", "s-dftd3, D3 dispersion energies at several volumes (18 atoms): 1 s on 4 vCPUs (AMD EPYC).", "Together these used 16 vCPU-minutes."]}}